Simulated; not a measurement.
{"formula": "Ca2Ni3PtP4", "space_group": "P-4m2", "property": "Bader charges", "method": {"name": "r²SCAN, with Bader's analysis of the density", "program": "our DFT code", "known_error": "In our tests on over 100 crystals, our DFT code's and VASP's mean charges of an element differed by 0.01 e in the median, and by about 0.3 e at most, in perchlorates, where our DFT code's match a calculation with all the electrons."}, "notes": ["Sites are numbered by element in the order of the structure's list, and are given only where an element's atoms differ by 0.05 e or more.", "A Bader charge is not an oxidation state: in a salt it's usually smaller, and in an alloy it also counts how the atoms share the space.", "Our own script averages the atoms' charges, and gives any maximum of the density on a bond between two like atoms of a non-metal or metalloid to those atoms.", "Electrons between the atoms, as in an electride, count as an atom's unless the density has a maximum there.", "The values leave out spin–orbit coupling."], "values": {"mean_charges_e": {"Ca": 1.4, "Ni": 0.0, "Pt": -0.64, "P": -0.54}, "charges_of_unlike_sites_e": {"Ni1": 0.16, "Ni2": -0.08, "P1": -0.51, "P2": -0.51, "P3": -0.58}, "mean_basin_volumes_Å3": {"Ca": 12.1, "Ni": 12.3, "Pt": 19.8, "P": 17.2}}, "structure": {"cell": {"a": 4.004, "c": 9.327}, "sites": [["Ca", "2g", 0, 0.5, 0.2595], ["Ni", "1a", 0, 0, 0], ["Ni", "2g", 0, 0.5, 0.6144], ["Pt", "1b", 0.5, 0.5, 0], ["P", "1c", 0.5, 0.5, 0.5], ["P", "1d", 0, 0, 0.5], ["P", "2g", 0, 0.5, 0.8559]], "relaxed_in": "r²SCAN", "starting_structure": "a calculated one from the Alexandria database"}, "ground_state": {"method": "r²SCAN", "program": "our DFT code", "energy_above_hull_meV_per_atom": 90, "magnetic_order": "none"}, "run_times": {"this_property": ["Our DFT code, r²SCAN single point with Bader charges (10 atoms, 576 k-points): 41 s on 4 vCPUs (AMD EPYC)."]}}